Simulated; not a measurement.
{"formula": "Bi12TiO20", "space_group": "I23", "property": "point defect", "of": {"defect": "Bi vacancy"}, "method": {"name": "r²SCAN supercell at one k-point, searched from several starting structures in PBEsol, corrected for its size, and set against HSE06's band edges", "program": "VASP 6.6.1, with our DFT code for the band edges and the permittivity, and pydefect 0.10.1 for the correction", "known_error": "This sort of defect wasn't checked systematically, but donors' levels deeper than 0.1 eV were 0.4 eV from measured ones on average, and anion vacancies' 0.6 eV; formation energies were 0.5 eV off for Schottky and Frenkel pairs, nearly all in halides, and a like calculation of neutral oxygen vacancies was 0.8 eV off."}, "notes": ["At a charge of −1 or above, the vacancy's holes can bond the anions around it in many ways. So further starting structures brought those anions together, or moved one towards the empty site. The most promising new structures, if any, were also relaxed in r²SCAN, and count where it finds them clearly lower. A still lower one isn't ruled out.", "Each charge's spin was chosen at a k-point that splits degenerate levels, and in PBEsol unless another came close there, so a higher one may be the true one. Only the nearest neighbours are listed, so longer bonds may be left out. In such a compound of Bi and Ti, HSE06's gap may be too wide as well as too narrow, and the levels' depths err with it. The edges' error also passes into the formation energies of charged states, and of those with a shallow or localised carrier.", "The remaining notes are on the crystal's structure and ground state.", "With spin–orbit coupling a gap in r²SCAN is usually too narrow, so it needn't be nearer the real one than the gap without."], "caution": "Some of these results are doubtful; see the notes after them.", "structure": {"cell": {"a": 10.216}, "sites": [["Bi", "24f", 0.0159, 0.1769, 0.3189], ["Ti", "2a", 0, 0, 0], ["O", "8c", 0.1932, 0.1932, 0.1932], ["O", "8c", 0.3967, 0.3967, 0.3967], ["O", "24f", 0.0125, 0.3667, 0.7479]], "relaxed_in": "r²SCAN", "starting_structure": "a calculated one from the Materials Project"}, "values": {"host_band_gap_eV": 3.53, "stable_charges": null, "transition_levels": [{"charges": "+2/+1", "above_valence_band_eV": 0.57, "below_conduction_band_eV": 2.96}, {"charges": "+1/0", "above_valence_band_eV": 1.12, "below_conduction_band_eV": 2.41}, {"charges": "0/-1", "above_valence_band_eV": null, "below_conduction_band_eV": null}, {"charges": "-1/-3", "above_valence_band_eV": null, "below_conduction_band_eV": null}], "formation_energy_with_fermi_level_at_valence_band_top_eV": {"+2": 2.19, "+1": 2.76, "0": 3.88, "-1": null, "-3": 7.35}, "formation_energy_with_fermi_level_in_mid_gap_eV": 2.05, "growth_for_these_energies": {"favours_the_defect": "most", "chemical_potentials_from_elements_at_0_K_eV": {"Bi": -1.58}, "in_equilibrium_with": ["O₂ gas at 1000 K and 1 bar", "solid Bi₄Ti₃O₁₂ from the Materials Project"]}, "opposite_growth": {"chemical_potentials_from_elements_at_0_K_eV": {"Bi": 0.0}, "in_equilibrium_with": ["elemental Bi"], "adds_to_formation_energy_eV": 1.58}, "unpaired_electrons": {"+2": 1, "+1": 2, "0": 1, "-1": 0, "-3": 0}}, "ground_state": {"method": "r²SCAN", "program": "our DFT code", "energy_above_hull_meV_per_atom": 0, "magnetic_order": "none"}, "notes_on_the_results": {"notes": ["Charges from +3 to −3 were calculated, in a supercell of 66 atoms whose images lie 10.2 Å apart. There, at one mean-value k-point, away from Γ, VASP relaxed 41 defect structures with PBEsol, and then, with r²SCAN, the best at each charge that the defect held. A relaxation stops, often at its first step in the second functional, once it is predicted to gain under 4 meV more in the first or 8 meV in the second, and that gain is counted. One that runs out of steps may have up to 50 meV left. The size correction (after Kumagai and Oba) uses a static permittivity of 42.", "Aligned by the mean electrostatic potential, HSE06's valence-band top lies 0.49 eV below r²SCAN's, and its conduction-band bottom 0.21 eV above r²SCAN's, whose gap is 2.83 eV with the supercell's settings. These values leave out spin–orbit coupling, which narrows the ground state's gap by 0.29 eV. Unless it is said below, a deep level stays put while those edges move, so its depth changes by that edge's shift.", "At a charge of −3, its 3 nearest O (at first 2.08 to 2.23 Å away) move about 0.3 Å outwards. At a charge of 0, with one unpaired electron and 91% of the atoms' spin on two O, one O atom nearby moves 2.3 Å, and then has 1 O at 1.33 Å. At a charge of +1, with two unpaired electrons and 89% of the atoms' spin on two O, one O atom nearby moves 1.2 Å towards the site, and then has 1 O at 1.24 Å, while one other O atom moves 0.9 Å towards the site. At a charge of +2, with one unpaired electron and 91% of the atoms' spin on three O, one O atom nearby moves 2.1 Å, into the empty site, and then has 2 O at 1.35 to 1.38 Å.", "At a charge of −1 it or the atoms near it can rearrange, but the best such structure that was found misses being stable by 0.42 eV where it comes nearest: its 3 nearest O (at first 2.08 to 2.23 Å away) move by up to 0.3 Å outwards and 0.3 Å inwards, and two O have formed a bond of 1.53 Å.", "The following capture's numbers are only for information, and aren't settled, since the energy of one of its two charges isn't. At a charge of 0 the defect can capture an electron from the conduction-band bottom, which frees 1.96 eV. The atoms then rearrange, by 12.3 amu^½ Å in mass-weighted distance, and give 1.19 eV to phonons, so the emission peaks at 0.76 eV. Of that relaxation, 0.27 eV is the correction for the cell's size, mostly for the ions' polarisation beyond it. The motion and its forces are only those within the cell. An atom moves by 1.5 Å or more, so that distance is too long if a like site lies nearer. By the forces that set off that motion, the phonons' mean energy is 77 meV, and so the Huang–Rhys factor is 15. That makes the band 0.72 eV wide at half its height in the cold, and 0.75 eV at 300 K. The two states' parabolas cross 0.12 eV up, which is the classical barrier to capture without light. Any error in HSE06's gap passes into these energies. This capture is at the level (0/−1), 1.57 eV above the valence-band top and 1.96 eV below the conduction-band bottom. That isn't among the levels above, since the state at a charge of −1 misses being stable by 0.42 eV where it comes nearest. In that state, its 3 nearest O (at first 2.08 to 2.23 Å away) move by up to 0.3 Å outwards and 0.3 Å inwards, and two O have formed a bond of 1.53 Å.", "The closed shell at a charge of −1 came out unstable beside a stable open one, from whose structure it wasn't started. So a lower form or spin of it may have been missed, and its energy and levels aren't settled.", "These numbers aren't settled, and are only for information. The charges that came out stable are +2, +1, 0 and −3. With the Fermi level at the valence-band top, the formation energy came out at 5.45 eV at a charge of −1. Counted from the valence-band top, the runs put the level (0/−3) at 1.16 eV.", "With the Fermi level at the valence-band top, the formation energy is 6.51 eV at a charge of −2. By these runs that charge is never stable.", "O₂ is taken as no richer than at 1000 K and 1 bar, and all else is at 0 K. With the Fermi level less than 1.08 eV below the conduction-band bottom its energy is below zero, so it would form until it had pushed the Fermi level back.", "The remaining notes are on the crystal's structure and ground state.", "The ground state's band edges weren't searched for again with spin–orbit coupling, so its gap with that may be too wide.", "Without spin–orbit coupling, a wide gap in r²SCAN of an oxide of Bi is typically within about 10% of the measured edge of absorption."]}, "run_times": {"this_property": ["Our DFT code, r²SCAN single point (33 atoms, 5×5×5 k-mesh): 18 s on 16 vCPUs (AMD EPYC).", "Our DFT code, HSE06 single point with band energies (33 atoms, 3×3×3 k-mesh, bands at 2 k-points): 2.4 min on 16 vCPUs (AMD EPYC).", "Our DFT code, r²SCAN single point with band energies (33 atoms, 32 k-points, bands at 4 k-points): 29 s on 4 vCPUs (AMD EPYC).", "Our DFT code, r²SCAN DFPT Γ-point phonons, permittivity and Born charges with their ground state (33 atoms, 3×3×3 k-mesh, further k-points of its own for the field's response): 3.2 min on 16 vCPUs (AMD EPYC).", "pydefect, finite-size charge corrections, 58 runs: 2 to 6 s each on 4 vCPUs (AMD EPYC), summing to 2.7 min.", "Its runs, timed or not, include those on the perfect crystal, and any on an element, but not those behind its hull of competing phases."]}}